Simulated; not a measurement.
{"case": "B in place of Si at the interface of CoSi₂(001) on Si(001), sevenfold", "method": "The results below are calculated by density functional theory, and not measured. Each follows the name of its functional. The learned potential PET-MAD relaxed 233 starting structures. From its lowest and displacements of the best, r²SCAN in our DFT code (PAW, 500 eV, Gaussian smearing of 0.1 eV) relaxed 28 to 0.02 eV/Å on a shifted 3×3 k-mesh, and gave the listed sites' values on 6×6. The slab has a dipole correction. Its two ends are held, at the distance that PET-MAD's relaxation or else the clean cell gave, unless r²SCAN's stress across it was over 0.3 GPa and so reset that. HSE06, also in our DFT code, ran on the whole cell at r²SCAN's structures. Its value is its difference from r²SCAN on 4×4, added to r²SCAN's. Taking that on 3×3 instead moves the energies and shifts that are given by up to 0.09 eV. For 5 of HSE06's sites our DFT code warned that a state with a gap or unpaired electrons might lie lower, which wasn't pursued. Band edges are the bulk crystal's in the same functional, placed in the cell by the potential at its atoms. For the lower density, only each region's lowest site, and any undistorted rival of a distorted one, were relaxed again by r²SCAN in a wider cell, with spin where they had it and values on 3×3. The meshes leave a change of under about 0.03 eV between the densities unresolved. A site has spin only where a moment is given. Nothing has spin–orbit coupling.", "check_against_measurements": "This method failed its check against measurements: r²SCAN missed 14 segregation and partition energies at silicides and germanides by 0.46 eV (root mean square), against 0.28 eV for guessing zero, though nearly all of those rest on one study each and about half weren't at equilibrium. Its shifts at the lowest site missed 22 measured changes in the effective barrier, mostly at unknown densities of dopant, by 0.26 eV, against 0.29 eV for guessing no change, and had the right sign for only 11 of the 15 that were 0.1 eV or more. No measurement tested the segregation energy from the semiconductor's interior, which site is lowest, the barriers themselves, or any value in HSE06 or at the lower density.", "numerical_checks": "In 24 cases at contacts, r²SCAN single points in VASP came within 0.08 eV of our DFT code's for one segregation energy each and any shift, and a finer k-mesh moved those by up to 0.04 eV. A longer search found no lower site for that energy but for a form of Se in Si that only a dense sheet can take. A slab thinner by a fifth moved four dopants' energies at one contact by up to 0.07 eV from the semiconductor's interior and 0.13 eV from the metal's.", "limits": "This is one ordered interface at 0 K, with one dopant atom in each cell. It has no steps, dislocations, vacancies, clusters or second phases, which can dominate a real sample, and nothing tests whether so much of the dopant would dissolve.", "interface": "Calculated figures here are r²SCAN's, unless another method is named. CoSi₂ (fluorite type, space group Fm-3m, with a = 5.32 Å before straining) is laid with its (001) face on Si(001), and its [1 0 0] direction along the semiconductor's [1 0 0]. The semiconductor has r²SCAN's own lattice, and the contact is strained to fit it, by +2.4% both along that direction and across it. That leaves it under a mean tension of 3.8 GPa, which a relaxed film lacks. That stress lowers a dopant's energy inside the contact by about 0.12 eV for each 5 Å³ that it adds, and does the opposite for one that shrinks the crystal. The Si ends in a plane of 4 Si, with 2 bonds between those atoms. The next plane has 4 Co, and the one over it 8 Si. The bonds from the semiconductor to the contact, up to 1.2 times the sum of the covalent radii, are 12 Si–Co of 2.31 to 2.33 Å and 4 Si–Si of 2.48 Å. Each Co atom at the interface has seven Si neighbours. The slab has 30 Å of the semiconductor under 14 Å of the contact. The contact's far face is held on the strained crystal's sites, and is bare. Hydrogen closes every bond of the semiconductor's far face. The learned potential PET-MAD searched over where each crystal ends and how the two lie, with single atoms of Co and Si added or removed, and r²SCAN relaxed 10 of its lowest structures. This one was picked for its whole plane of sevenfold Co, and lay about 0.1 J/m² over the lowest. Short anneals with that potential then found no lower arrangement of the same atoms. The search may have missed a lower structure, and kept only abrupt ones, so any mixing or further reaction of the two crystals is left out. The structure wasn't compared with a measured one.", "definitions": "The segregation energy is that of the cell with B on the lowest site found at the interface, less that with it on the lowest found in one side's interior, both in place of Si. It is negative where the dopant prefers the interface, which reaches from about 3.8 Å under the boundary to 3.8 Å over it. The boundary is the height at which Si, below, meets CoSi₂. The energies in sites count from that lowest site at the interface. Every cell is neutral and has one dopant, so in an interior too the dopants form a sheet. Its carriers can pass to the other side, 1 to 2 nm away, so that reference isn't a bulk crystal's at a set Fermi level. The shift is the doped cell's barrier for electrons less the clean cell's, from the electrostatic potential at the deep atoms of each side, so that it includes any band bending in the first 1 to 2 nm. The barrier for holes changes by as much the other way. A barrier lies between the Fermi level and a band edge of bulk Si, and is negative where the Fermi level is in that band. B was also tried in place of Co or as an interstitial, with DFT only where the potential put that near the lowest. Sites that replace different atoms are compared at the chemical potentials that the crystals Si and CoSi₂ set.", "warnings": ["In r²SCAN the fit leaves CoSi₂ under a mean tension of 3.8 GPa, which can move a misfitting dopant's energy there by tenths of an eV from a relaxed film's.", "Some of these results are doubtful; see the notes after them."], "dopant_density_in_1e14_per_cm2": 1.69, "segregation_energy_eV": {"from the interior of Si": {"r2SCAN": -0.32, "HSE06": -0.48}, "from the interior of CoSi₂": {"r2SCAN": -1.29, "HSE06": -1.21}}, "electron_barrier_shift_eV": {"r2SCAN": 0.21, "HSE06": 0.29}, "lowest_site_at_the_interface": {"relaxed_in": "r2SCAN", "place": "the second atomic layer of Si", "sort": "in place of Si", "height_over_the_boundary_A": -1.7, "neighbours": "4 Si at 2.11 to 2.16 Å and 1 Co at 2.19 Å", "replaces_atom": 87}, "partition_energy_eV": {"inside CoSi₂ less inside Si": {"r2SCAN": 0.98, "HSE06": 0.74}}, "barriers_eV": {"r2SCAN": {"clean": {"for electrons": 0.49, "for holes": 0.28}, "doped": {"for electrons": 0.7, "for holes": 0.07}}, "HSE06": {"clean": {"for electrons": 0.68, "for holes": 0.47}, "doped": {"for electrons": 0.97, "for holes": 0.18}}}, "at_a_lower_density_in_r2SCAN": {"dopant_density_in_1e14_per_cm2": 0.84, "segregation_energy_eV": {"from the interior of Si": -0.18, "from the interior of CoSi₂": -1.19}, "electron_barrier_shift_eV": 0.12, "neighbours_at_the_interface": "4 Si at 2.10 to 2.16 Å and 1 Co at 2.20 Å"}, "over_all_sorts_of_site_in_r2SCAN": {"lowest_sort": {"at the interface": "in place of Co", "inside Si": "in place of Si", "inside CoSi₂": "in place of Co"}, "segregation_energy_eV": {"from the interior of Si": -0.79, "from the interior of CoSi₂": -0.23}, "electron_barrier_shift_eV": 0.01}, "sites": [{"relaxed_in": "r2SCAN", "place": "the interior of Si", "sort": "in place of Si", "height_over_the_boundary_A": -16.8, "neighbours": "4 Si at 2.09 Å", "replaces_atom": 43, "counts_as_the_interface": false, "energy_eV": {"r2SCAN": 0.32, "HSE06": 0.48}, "raises_the_upper_ends_levels_against_the_lowers_by_eV": {"r2SCAN": -0.36}}, {"relaxed_in": "r2SCAN", "place": "the seventh atomic layer of Si", "sort": "in place of Si", "height_over_the_boundary_A": -8.6, "neighbours": "4 Si at 2.09 Å", "replaces_atom": 49, "counts_as_the_interface": false, "energy_eV": {"r2SCAN": 0.21}, "raises_the_upper_ends_levels_against_the_lowers_by_eV": {"r2SCAN": -0.3}}, {"relaxed_in": "r2SCAN", "place": "the third atomic layer of Si", "sort": "in place of Si", "height_over_the_boundary_A": -3.2, "neighbours": "4 Si at 2.09 to 2.10 Å", "replaces_atom": 86, "counts_as_the_interface": true, "energy_eV": {"r2SCAN": 0.08}, "electron_barrier_shift_eV": {"r2SCAN": 0.31}}, {"relaxed_in": "r2SCAN", "place": "the third atomic layer of Si", "sort": "in place of Si", "height_over_the_boundary_A": -3.0, "neighbours": "4 Si at 2.10 to 2.11 Å", "replaces_atom": 90, "counts_as_the_interface": true, "energy_eV": {"r2SCAN": 0.01, "HSE06": 0.02}, "electron_barrier_shift_eV": {"r2SCAN": 0.31, "HSE06": 0.46}}, {"relaxed_in": "r2SCAN", "place": "the second atomic layer of Si", "sort": "in place of Si", "height_over_the_boundary_A": -1.7, "neighbours": "4 Si at 2.11 to 2.16 Å and 1 Co at 2.19 Å", "replaces_atom": 87, "counts_as_the_interface": true, "energy_eV": {"r2SCAN": 0.0, "HSE06": 0.0}, "electron_barrier_shift_eV": {"r2SCAN": 0.21, "HSE06": 0.29}}, {"relaxed_in": "r2SCAN", "place": "the first atomic layer of Si", "sort": "in place of Si", "height_over_the_boundary_A": -0.4, "neighbours": "4 Si at 2.13 to 2.26 Å and 2 Co at 2.17 Å", "replaces_atom": 88, "counts_as_the_interface": true, "energy_eV": {"r2SCAN": 0.12}, "electron_barrier_shift_eV": {"r2SCAN": 0.08}}, {"relaxed_in": "r2SCAN", "place": "the third atomic layer of CoSi₂", "sort": "in place of Co", "height_over_the_boundary_A": 3.1, "neighbours": "8 Si at 2.29 to 2.36 Å", "replaces_atom": 104, "counts_as_the_interface": true, "energy_eV": {"r2SCAN": -0.34}, "electron_barrier_shift_eV": {"r2SCAN": -0.05}}, {"relaxed_in": "r2SCAN", "place": "the third atomic layer of CoSi₂", "sort": "in place of Co", "height_over_the_boundary_A": 3.2, "neighbours": "8 Si at 2.25 to 2.39 Å", "replaces_atom": 111, "counts_as_the_interface": true, "energy_eV": {"r2SCAN": -0.47, "HSE06": -0.89}, "electron_barrier_shift_eV": {"r2SCAN": 0.01, "HSE06": 0.0}}, {"relaxed_in": "r2SCAN", "place": "the interior of CoSi₂", "sort": "in place of Co", "height_over_the_boundary_A": 8.3, "neighbours": "8 Si at 2.30 to 2.35 Å", "replaces_atom": 131, "counts_as_the_interface": false, "energy_eV": {"r2SCAN": -0.25}}, {"relaxed_in": "r2SCAN", "place": "the interior of CoSi₂", "sort": "in place of Si", "height_over_the_boundary_A": 9.5, "neighbours": "4 Co at 2.01 to 2.30 Å", "replaces_atom": 149, "moved_off_that_site_A": 0.5, "counts_as_the_interface": false, "energy_eV": {"r2SCAN": 1.29, "HSE06": 1.21}}, {"relaxed_in": "r2SCAN", "place": "the interior of CoSi₂", "sort": "in place of Si", "height_over_the_boundary_A": 9.8, "neighbours": "4 Co at 2.02 to 2.24 Å", "replaces_atom": 142, "moved_off_that_site_A": 0.5, "counts_as_the_interface": false, "energy_eV": {"r2SCAN": 1.4}}], "change_in_an_electrons_potential_energy": {"about": "In r²SCAN, with the dopant on that lowest site: the median over the other atoms in slices of 4 Å, against the deep atoms of Si.", "height_over_the_boundary_A": [-30, -26, -22, -18, -14, -10, -6, -2, 2, 6, 10, 14], "eV": [0.0, 0.0, 0.0, 0.0, 0.0, 0.01, 0.04, -0.09, -0.2, -0.21, -0.21, -0.21]}, "structures": {"about": "Cartesian positions in Å, both relaxed in r²SCAN. The doped one has the lowest site at the interface, and began from PET-MAD's relaxed structure. Atoms count from 1.", "cell": [[7.6993, 0.0, 0.0], [0.0, 7.6993, 0.0], [0.0, 0.0, 59.48]], "boundary_z": 38.18, "held_atoms": [1, 2, 9, 10, 17, 18, 25, 26, 33, 34, 35, 36, 37, 38, 39, 40, 146, 147, 148, 154, 155, 156, 162, 163, 164, 170, 171, 172], "clean": ["Si 1.599 5.771 7.873", "Si 1.946 7.696 9.159", "Si 3.868 3.846 10.517", "Si 3.832 5.771 11.877", "Si 5.757 1.921 13.237", "Si 5.760 3.846 14.598", "Si 7.685 7.695 15.959", "Si 7.686 1.921 17.321", "Si 1.598 1.921 7.873", "Si 1.947 3.846 9.159", "Si 3.867 7.696 10.517", "Si 3.832 1.921 11.877", "Si 5.757 5.771 13.238", "Si 5.760 7.696 14.598", "Si 7.686 3.845 15.959", "Si 7.686 5.770 17.320", "Si 5.449 5.771 7.873", "Si 5.796 7.695 9.159", "Si 0.018 3.846 10.518", "Si 7.681 5.771 11.877", "Si 1.907 1.921 13.237", "Si 1.911 3.846 14.598", "Si 3.836 7.695 15.959", "Si 3.837 1.921 17.321", "Si 5.449 1.921 7.873", "Si 5.797 3.846 9.158", "Si 0.018 7.695 10.518", "Si 7.681 1.921 11.877", "Si 1.907 5.771 13.238", "Si 1.911 7.696 14.598", "Si 3.836 3.845 15.959", "Si 3.837 5.770 17.320", "H 0.125 5.770 7.671", "H 2.165 5.771 6.500", "H 2.165 1.922 6.500", "H 0.125 1.922 7.671", "H 3.975 5.770 7.671", "H 6.015 5.771 6.500", "H 3.975 1.921 7.671", "H 6.015 1.921 6.500", "Si 1.912 5.770 18.681", "Si 1.913 7.694 20.043", "Si 3.838 3.846 21.404", "Si 3.840 5.770 22.767", "Si 5.765 1.920 24.123", "Si 5.766 3.842 25.487", "Si 7.691 7.698 26.848", "Si 7.692 1.920 28.217", "Si 1.918 5.770 29.559", "Si 1.920 7.683 30.931", "Si 3.845 3.857 32.292", "Si 1.912 1.920 18.682", "Si 1.913 3.846 20.042", "Si 3.838 7.694 21.404", "Si 3.840 1.920 22.763", "Si 5.765 5.770 24.129", "Si 5.766 7.697 25.487", "Si 7.691 3.841 26.848", "Si 7.692 5.770 28.201", "Si 1.918 1.920 29.581", "Si 1.920 3.857 30.931", "Si 3.845 7.683 32.292", "Si 5.762 5.770 18.681", "Si 5.763 7.694 20.043", "Si 7.688 3.846 21.404", "Si 7.689 5.770 22.767", "Si 1.915 1.920 24.123", "Si 1.916 3.842 25.487", "Si 3.841 7.699 26.848", "Si 3.843 1.920 28.217", "Si 5.768 5.770 29.559", "Si 5.769 7.682 30.931", "Si 7.694 3.857 32.292", "Si 5.762 1.921 18.682", "Si 5.763 3.846 20.043", "Si 7.688 7.694 21.404", "Si 7.689 1.920 22.763", "Si 1.915 5.770 24.128", "Si 1.916 7.697 25.487", "Si 3.842 3.841 26.848", "Si 3.843 5.770 28.201", "Si 5.768 1.920 29.581", "Si 5.769 3.857 30.931", "Si 7.694 7.683 32.292", "Si 3.846 5.770 33.680", "Si 5.771 1.920 34.978", "Si 5.773 3.821 36.381", "Si 7.698 0.709 37.637", "Si 3.846 1.920 33.625", "Si 5.771 5.770 35.058", "Si 5.773 0.019 36.381", "Si 7.698 3.131 37.637", "Si 7.696 5.770 33.680", "Si 1.921 1.920 34.978", "Si 1.923 3.821 36.381", "Si 3.848 0.709 37.637", "Si 7.696 1.920 33.625", "Si 1.921 5.770 35.058", "Si 1.923 0.019 36.381", "Si 3.848 3.131 37.637", "Co 5.773 3.785 38.724", "Si 7.698 3.821 40.020", "Si 5.776 5.769 39.961", "Co 3.849 1.920 41.366", "Si 5.774 1.919 42.620", "Si 3.850 3.871 42.597", "Co 1.926 7.679 43.889", "Co 5.773 0.054 38.724", "Si 7.698 0.018 40.020", "Si 5.774 1.920 40.096", "Co 3.851 5.769 41.255", "Si 5.775 5.769 42.556", "Si 3.850 7.667 42.597", "Co 1.926 3.858 43.888", "Co 1.924 3.786 38.724", "Si 3.849 3.821 40.020", "Si 1.926 5.769 39.961", "Co 7.699 1.919 41.366", "Si 1.925 1.919 42.620", "Si 7.700 3.871 42.597", "Co 5.775 7.679 43.889", "Co 1.924 0.054 38.724", "Si 3.849 0.018 40.020", "Si 1.925 1.920 40.096", "Co 7.700 5.769 41.256", "Si 1.926 5.769 42.556", "Si 7.700 7.667 42.597", "Co 5.775 3.858 43.888", "Si 3.850 -0.003 45.192", "Si 1.925 1.919 45.200", "Co 7.700 5.769 46.493", "Si 3.850 3.841 45.192", "Si 1.925 5.769 45.202", "Co 7.700 1.919 46.500", "Si 7.700 -0.003 45.192", "Si 5.775 1.919 45.200", "Co 3.850 5.769 46.493", "Si 7.700 3.841 45.192", "Si 5.775 5.769 45.202", "Co 3.850 1.919 46.500", "Si 1.925 5.768 47.794", "Si 7.699 7.688 47.800", "Co 5.775 3.844 49.102", "Si 7.699 3.842 50.396", "Si 5.774 5.768 50.394", "Co 3.849 1.918 51.686", "Si 5.774 1.919 52.980", "Si 3.849 3.843 52.980", "Si 1.925 1.919 47.794", "Si 7.699 3.849 47.800", "Co 5.775 7.693 49.102", "Si 7.699 7.694 50.396", "Si 5.774 1.919 50.393", "Co 3.849 5.768 51.686", "Si 5.774 5.768 52.980", "Si 3.849 7.693 52.980", "Si 5.775 5.768 47.794", "Si 3.850 7.688 47.800", "Co 1.925 3.844 49.102", "Si 3.850 3.842 50.396", "Si 1.924 5.768 50.394", "Co 0.000 1.918 51.686", "Si 1.924 1.919 52.980", "Si 0.000 3.843 52.980", "Si 5.775 1.919 47.795", "Si 3.850 3.849 47.800", "Co 1.925 7.693 49.102", "Si 3.850 7.694 50.396", "Si 1.924 1.919 50.393", "Co 0.000 5.768 51.686", "Si 1.924 5.768 52.980", "Si 0.000 7.693 52.980"], "doped": ["Si 1.599 5.771 7.998", "Si 1.946 7.696 9.283", "Si 3.868 3.841 10.644", "Si 3.832 5.764 12.005", "Si 5.757 1.911 13.367", "Si 5.760 3.834 14.729", "Si 7.686 7.680 16.091", "Si 7.687 1.903 17.454", "Si 1.598 1.921 7.998", "Si 1.947 3.846 9.284", "Si 3.867 7.691 10.644", "Si 3.832 1.915 12.005", "Si 5.757 5.760 13.367", "Si 5.760 7.684 14.729", "Si 7.686 3.829 16.091", "Si 7.686 5.753 17.453", "Si 5.449 5.771 7.998", "Si 5.796 7.695 9.283", "Si 0.018 3.841 10.644", "Si 7.681 5.764 12.005", "Si 1.907 1.910 13.366", "Si 1.911 3.834 14.729", "Si 3.836 7.679 16.091", "Si 3.836 1.903 17.454", "Si 5.449 1.921 7.998", "Si 5.797 3.846 9.283", "Si 0.017 7.690 10.644", "Si 7.681 1.915 12.005", "Si 1.907 5.760 13.367", "Si 1.911 7.684 14.729", "Si 3.835 3.829 16.091", "Si 3.836 5.753 17.453", "H 0.125 5.770 7.796", "H 2.165 5.771 6.625", "H 2.165 1.922 6.625", "H 0.125 1.922 7.796", "H 3.975 5.770 7.796", "H 6.015 5.771 6.625", "H 3.975 1.921 7.796", "H 6.015 1.921 6.625", "Si 1.912 5.749 18.816", "Si 1.913 7.671 20.181", "Si 3.839 3.820 21.540", "Si 3.841 5.740 22.906", "Si 5.764 1.891 24.266", "Si 5.764 3.807 25.640", "Si 7.693 7.663 26.985", "Si 7.700 1.876 28.363", "Si 1.917 5.740 29.716", "Si 1.917 7.629 31.136", "Si 3.848 3.817 32.414", "Si 1.912 1.898 18.818", "Si 1.913 3.823 20.178", "Si 3.839 7.667 21.542", "Si 3.841 1.893 22.901", "Si 5.764 5.735 24.273", "Si 5.765 7.665 25.628", "Si 7.698 3.803 26.996", "Si 7.699 5.737 28.342", "Si 1.916 1.859 29.748", "Si 1.917 3.814 31.066", "Si 3.887 7.623 32.464", "Si 5.762 5.749 18.814", "Si 5.762 7.671 20.178", "Si 7.687 3.820 21.539", "Si 7.686 5.740 22.906", "Si 1.914 1.890 24.258", "Si 1.915 3.808 25.625", "Si 3.837 7.663 26.984", "Si 3.832 1.875 28.364", "Si 5.766 5.730 29.682", "Si 5.767 7.637 31.054", "Si 7.686 3.817 32.413", "Si 5.761 1.899 18.816", "Si 5.762 3.823 20.177", "Si 7.686 7.667 21.542", "Si 7.687 1.894 22.901", "Si 1.914 5.737 24.266", "Si 1.915 7.666 25.621", "Si 3.832 3.802 26.997", "Si 3.833 5.738 28.341", "Si 5.766 1.878 29.712", "Si 5.767 3.819 31.050", "Si 7.647 7.624 32.464", "Si 3.912 5.693 33.845", "Si 5.769 2.023 35.218", "B 5.769 3.697 36.503", "Si 7.683 0.730 37.654", "Si 3.902 1.893 33.755", "Si 5.769 5.467 35.345", "Si 5.770 -0.078 36.432", "Si 7.591 3.155 37.520", "Si 7.624 5.693 33.845", "Si 1.919 1.878 35.008", "Si 1.920 3.786 36.382", "Si 3.857 0.731 37.653", "Si 7.635 1.892 33.755", "Si 1.919 5.742 35.109", "Si 1.920 -0.008 36.429", "Si 3.949 3.156 37.520", "Co 5.770 3.833 38.693", "Si 7.697 3.830 39.982", "Si 5.773 5.784 39.955", "Co 3.850 1.952 41.373", "Si 5.771 1.939 42.621", "Si 3.849 3.900 42.586", "Co 1.923 7.690 43.883", "Co 5.770 0.086 38.769", "Si 7.698 0.050 40.034", "Si 5.771 1.981 40.092", "Co 3.840 5.783 41.233", "Si 5.772 5.786 42.546", "Si 3.848 7.685 42.588", "Co 1.923 3.879 43.885", "Co 1.921 3.745 38.702", "Si 3.846 3.830 39.981", "Si 1.923 5.760 39.918", "Co 7.693 1.952 41.373", "Si 1.922 1.937 42.626", "Si 7.697 3.900 42.586", "Co 5.773 7.692 43.883", "Co 1.921 0.105 38.755", "Si 3.843 0.050 40.034", "Si 1.922 1.947 40.118", "Co 7.705 5.784 41.234", "Si 1.923 5.783 42.546", "Si 7.697 7.685 42.588", "Co 5.773 3.880 43.886", "Si 3.848 0.006 45.187", "Si 1.923 1.934 45.199", "Co 7.698 5.780 46.493", "Si 3.848 3.856 45.187", "Si 1.923 5.784 45.201", "Co 7.698 1.929 46.494", "Si 7.698 0.006 45.187", "Si 5.773 1.935 45.197", "Co 3.848 5.780 46.494", "Si 7.698 3.856 45.187", "Si 5.773 5.785 45.202", "Co 3.848 1.929 46.494", "Si 1.923 5.775 47.796", "Si 7.698 7.700 47.795", "Co 5.774 3.849 49.100", "Si 7.698 3.843 50.396", "Si 5.774 5.772 50.390", "Co 3.849 1.918 51.686", "Si 5.774 1.919 52.980", "Si 3.850 3.843 52.980", "Si 1.923 1.925 47.793", "Si 7.699 3.857 47.795", "Co 5.773 7.699 49.101", "Si 7.698 7.696 50.397", "Si 5.774 1.923 50.391", "Co 3.849 5.768 51.686", "Si 5.774 5.768 52.980", "Si 3.850 7.693 52.980", "Si 5.773 5.776 47.796", "Si 3.849 7.700 47.795", "Co 1.924 3.849 49.101", "Si 3.849 3.843 50.396", "Si 1.924 5.773 50.390", "Co 0.000 1.918 51.686", "Si 1.924 1.919 52.980", "Si 0.000 3.843 52.980", "Si 5.773 1.925 47.793", "Si 3.848 3.857 47.795", "Co 1.924 7.699 49.101", "Si 3.849 7.696 50.397", "Si 1.924 1.923 50.390", "Co 0.000 5.768 51.686", "Si 1.924 5.768 52.980", "Si 0.000 7.693 52.980"]}, "notes_on_the_results": {"warnings": ["At the interface r²SCAN puts B 0.47 eV lower in place of Co, so the main values aren't those of its lowest site.", "On some of the other sites r²SCAN's Fermi level reaches a band edge, which limits their shifts.", "In r²SCAN a site about halfway to the interior of Si differs from the like site there by −0.11 eV, so that reference depends on its depth or its neighbours.", "Inside CoSi₂, r²SCAN puts B 1.54 eV lower in place of Co, so the main value from there isn't counted from its lowest site."]}, "run_times": ["r²SCAN relaxation in our DFT code, 34 runs (172 to 344 atoms): 150 to 668 s each on 16 vCPUs (AMD EPYC, Intel Xeon).", "search of the dopant's sites with the learned potential PET-MAD (172 atoms): 711 s on 16 vCPUs (AMD EPYC).", "r²SCAN single point in our DFT code, 34 runs (2 to 344 atoms): 3 to 659 s each on 16 vCPUs (AMD EPYC).", "run in our DFT code that needed a larger machine, 5 runs (172 atoms): 371 to 458 s each on 32 vCPUs (AMD EPYC).", "HSE06 single point in our DFT code, 5 runs (172 atoms): 557 to 851 s each on 60 vCPUs (AMD EPYC, Intel Xeon).", "HSE06 single point in our DFT code, 7 runs (172 atoms): 234 to 524 s each on 32 vCPUs (AMD EPYC).", "HSE06 single point in our DFT code (2 atoms): 7 s on 16 vCPUs (AMD EPYC).", "HSE06 single point in our DFT code (3 atoms): 41 s on 16 vCPUs (AMD EPYC).", "r²SCAN band edges of a bulk crystal in our DFT code, 2 runs (2 atoms): 5 s each on 16 vCPUs (AMD EPYC).", "HSE06 band edges of a bulk crystal in our DFT code (2 atoms): 7 s on 16 vCPUs (AMD EPYC)."]}